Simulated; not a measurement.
{"material": "Au₃Cu on InGaAs₂(110)", "family": "metallic compounds on III–V and II–VI semiconductors", "design": {"semiconductor": "InGaAs2", "face": "(110)", "contact": "Au3Cu"}, "name": "Au₃Cu on InGaAs₂(110)", "semiconductor": "InGaAs2", "semiconductor_face": "(110)", "contact": "Au3Cu", "contact_structure": "relaxed from COD 1510492", "contact_space_group": "Pm-3m", "spin": "none, so any magnetic order is left out", "terminating_element": null, "segregated_element": null, "method": "Periodic cells of alternating semiconductor and contact, each with two interfaces and its own orientation of the contact, which takes the strain. The learned potential PET-MAD chose each cell's endings and arrangement. Our DFT code then relaxed all but the semiconductor's middle in r²SCAN (PAW, 480 eV). A barrier joins r²SCAN's Fermi level to the bulk's HSE06 band edges through the electrostatic potential in that middle, with spin–orbit coupling in the valence edge. It and the interface energy are means of the cell's two interfaces. The interface energy is against the bulk semiconductor and the strained contact, whose strain energy is the learned potential's, at the chemical potentials given, which are in the middle of any range that is left free, and against the pure element for any added atoms. That with no reservoir has each cell at the potentials that favour it least, of those that the two crystals allow with the difference between the two mixed elements held as given. A relaxation has settled once its forces are under 0.12 eV/Å and the next step promises under 0.03 eV, or once they are under 0.35 eV/Å and two steps have gained under 0.03 eV.", "check_against_measurements": {"summary": "This method failed its comparison with measurements on such contacts. Against 47 published barriers of cleanly laid contacts on III–V crystals, nearly all pure metals and two on an antimony-covered face, it was 0.30 eV off (root mean square), and 0.19 eV too low on average. The difference between two contacts on one crystal was 0.22 eV off, which is worse than the 0.17 eV of predicting none, though the difference between two semiconductors under one metal did beat that. These compounds, the ordered alloys and interface energies are unchecked. So these values are this method's, and aren't known to be a real contact's.", "properties": {}}, "notes": ["arsenic's chemical potential is against its layers as r²SCAN relaxed them, which lie much further apart than in grey arsenic", "every interface is clean and at 0 K; the search lets the outer 3 to 4 Å of each crystal mix, which for a reactive metal can take up most or all of the contact, as that may be only 11 Å thick", "the search is short and can miss the lowest arrangement, and the barriers have no image lowering or band bending", "the k-mesh is shifted to leave out the zone's centre, so states at a band's very edge aren't sampled; a negative barrier means that the Fermi level lies in the band, and its size is rough", "VASP supplied the band edges' small steps from the k-mesh to the true extrema, and the spin–orbit shift", "the two mixed elements' chemical potentials differ as the energies of formation of InAs and GaAs do, or as nearly as the contact allows", "InGaAs₂ is an ordered crystal, which stands for the alloy with equal parts"], "caution": "Some of these results are doubtful; see the notes after them.", "electron_barrier_eV": 0.17, "hole_barrier_eV": 0.35, "hse06_band_gap_eV": 0.52, "interface_energy_J_per_m2": 0.57, "interface_energy_with_no_reservoir_J_per_m2": 0.65, "values_are": "means over the cells", "cells_without_a_result": 0, "barrier_standard_error_eV": 0.07, "barrier_standard_error_is": "from the 0.14 eV by which such a contact's cells usually scatter", "chemical_potentials_against_the_elements_eV": {"In": -0.36, "Ga": -0.49, "As": -0.36, "Au": -0.01, "Cu": -0.05}, "cells": [{"contact_face": "(100)", "contact_strains_percent": [4.4, -2.3], "area_angstrom2": 98.4, "formula": "As52Au65Cu18Ga24In30", "electron_barrier_eV": 0.14, "hole_barrier_eV": 0.38, "interface_energy_J_per_m2": 0.57, "k_mesh": [4, 2, 1], "largest_force_eV_per_angstrom": 0.034, "relaxation_settled": true, "thickest_mixed_layer_angstrom": 1.4, "contact_atoms": 83, "contact_atoms_over_3.6_angstrom_from_the_semiconductors": 52, "structure_from_the_learned_potential": {"lattice_angstrom": [[0.0, 5.92, 0.0], [-16.617, 0.0, 0.0], [-0.991, 0.06, 41.798]], "species": ["Cu", "Cu", "Cu", "Cu", "Au", "Cu", "Cu", "Au", "Au", "Au", "Au", "Au", "Au", "Au", "Au", "Au", "Au", "Au", "Au", "Au", "Au", "Au", "In", "Au", "Au", "In", "In", "As", "In", "As", "In", "As", "As", "As", "Ga", "Ga", "Ga", "As", "As", "As", "Ga", "As", "As", "As", "As", "In", "In", "In", "In", "Ga", "Ga", "Ga", "Ga", "As", "As", "As", "As", "As", "In", "As", "In", "As", "In", "As", "In", "Ga", "As", "Ga", "As", "Ga", "As", "Ga", "As", "As", "In", "As", "In", "As", "In", "As", "In", "Ga", "As", "Ga", "As", "Ga", "As", "Ga", "As", "As", "In", "As", "In", "As", "In", "As", "In", "Ga", "As", "Ga", "As", "Ga", "As", "Ga", "As", "As", "As", "As", "As", "In", "In", "In", "In", "Ga", "Ga", "Ga", "Ga", "As", "As", "As", "As", "As", "As", "As", "As", "In", "In", "In", "In", "Au", "In", "Au", "Au", "Au", "Au", "Au", "Au", "Au", "Au", "Au", "Au", "Au", "Cu", "Au", "Au", "Cu", "Au", "Cu", "Au", "Cu", "Au", "Cu", "Cu", "Au", "Au", "Au", "Au", "Au", "Au", "Au", "Au", "Au", "Au", "Au", "Au", "Cu", "Au", "Cu", "Au", "Cu", "Au", "Cu", "Au", "Cu", "Au", "Cu", "Au", "Au", "Au", "Au", "Au", "Au", "Au", "Au", "Au", "Au", "Au", "Au", "Au"], "cartesian_positions_angstrom": [[-8.962, 3.706, -18.029], [-11.712, 0.713, -18.043], [-3.449, 3.72, -18.07], [-6.198, 0.678, -17.996], [-0.593, 3.705, -18.067], [-0.612, 0.741, -18.045], [-14.514, 3.73, -18.02], [-3.466, 0.74, -18.076], [-8.912, 0.717, -18.081], [-6.221, 3.819, -18.004], [-14.472, 0.564, -17.965], [-11.82, 3.765, -17.991], [-1.996, 5.16, -16.231], [-1.995, 2.252, -16.145], [-10.323, 5.169, -16.136], [-4.85, 2.224, -16.072], [-7.6, 2.205, -16.078], [-15.833, 2.292, -16.073], [-4.816, 5.148, -15.996], [-13.108, 2.284, -15.985], [-10.359, 2.129, -16.115], [-15.874, 5.346, -15.868], [-13.06, 5.405, -15.735], [-7.59, 5.287, -15.904], [-3.27, 0.742, -14.245], [-6.272, 2.836, -13.684], [-10.361, 3.002, -13.568], [-8.264, 4.585, -13.54], [-14.543, 2.768, -13.597], [-16.499, 4.567, -13.515], [-2.009, 3.086, -13.477], [-12.519, 4.47, -13.319], [-4.201, 4.508, -13.286], [-10.368, 1.35, -11.513], [-8.275, 5.925, -11.439], [-16.583, 5.888, -11.406], [-12.455, 5.93, -11.354], [-6.227, 1.389, -11.471], [-14.53, 1.327, -11.435], [-2.058, 1.318, -11.461], [-4.196, 5.936, -11.283], [-8.314, 4.576, -9.356], [-12.436, 4.552, -9.312], [-16.612, 4.546, -9.333], [-4.154, 4.543, -9.267], [-10.367, 2.945, -9.404], [-14.524, 2.971, -9.377], [-6.249, 2.977, -9.376], [-2.072, 2.954, -9.369], [-12.452, 5.926, -7.256], [-16.609, 5.923, -7.264], [-8.309, 5.924, -7.268], [-4.157, 5.933, -7.237], [-10.378, 1.377, -7.289], [-14.531, 1.371, -7.287], [-6.235, 1.374, -7.285], [-2.072, 1.364, -7.278], [-12.462, 4.557, -5.193], [-14.54, 2.96, -5.193], [-8.308, 4.557, -5.193], [-10.385, 2.96, -5.193], [-4.154, 4.557, -5.193], [-6.231, 2.96, -5.193], [-16.617, 4.557, -5.193], [-2.077, 2.96, -5.193], [-12.462, 0.0, -3.116], [-14.54, 1.363, -3.116], [-8.308, 0.0, -3.116], [-10.385, 1.363, -3.116], [-4.154, 0.0, -3.116], [-6.231, 1.363, -3.116], [-16.617, 0.0, -3.116], [-2.077, 1.363, -3.116], [-12.462, 4.557, -1.038], [-14.54, 2.96, -1.038], [-8.308, 4.557, -1.038], [-10.385, 2.96, -1.038], [-4.154, 4.557, -1.038], [-6.231, 2.96, -1.038], [-16.617, 4.557, -1.038], [-2.077, 2.96, -1.038], [-12.462, 0.0, 1.038], [-14.54, 1.363, 1.038], [-8.308, 0.0, 1.038], [-10.385, 1.363, 1.038], [-4.154, 0.0, 1.038], [-6.231, 1.363, 1.038], [-16.617, 0.0, 1.038], [-2.077, 1.363, 1.038], [-12.462, 4.557, 3.116], [-14.54, 2.96, 3.116], [-8.308, 4.557, 3.116], [-10.385, 2.96, 3.116], [-4.154, 4.557, 3.116], [-6.231, 2.96, 3.116], [-16.617, 4.557, 3.116], [-2.077, 2.96, 3.116], [-12.462, 0.0, 5.193], [-14.54, 1.363, 5.193], [-8.308, 0.0, 5.193], [-10.385, 1.363, 5.193], [-4.154, 0.0, 5.193], [-6.231, 1.363, 5.193], [-16.617, 0.0, 5.193], [-2.077, 1.363, 5.193], [-8.329, 4.535, 7.237], [-4.152, 4.542, 7.251], [-16.619, 4.551, 7.252], [-12.47, 4.558, 7.274], [-6.237, 2.966, 7.268], [-10.412, 2.944, 7.293], [-2.078, 2.952, 7.288], [-14.54, 2.952, 7.291], [-8.348, 5.901, 9.28], [-4.15, 5.898, 9.312], [-0.028, 5.928, 9.299], [-12.463, 5.916, 9.351], [-6.242, 1.29, 9.303], [-10.399, 1.352, 9.393], [-2.107, 1.352, 9.381], [-14.544, 1.337, 9.379], [-8.288, 4.519, 11.31], [-4.186, 4.542, 11.39], [-0.037, 4.538, 11.33], [-12.466, 4.615, 11.474], [-6.265, 2.826, 11.373], [-14.563, 2.964, 11.42], [-10.374, 2.926, 11.486], [-2.04, 2.861, 11.519], [-8.52, 5.513, 13.619], [-5.781, 5.38, 13.571], [-11.318, 5.373, 13.696], [-3.022, 5.184, 13.73], [-0.222, 5.369, 13.691], [-14.076, 5.291, 13.737], [-0.272, 2.277, 13.845], [-3.038, 2.148, 13.936], [-11.362, 2.298, 13.95], [-8.61, 2.425, 13.86], [-5.831, 2.224, 13.953], [-14.129, 2.237, 13.977], [-9.929, 0.682, 15.774], [-1.64, 0.692, 15.777], [-7.127, 3.965, 15.732], [-1.625, 3.852, 15.784], [-9.941, 3.864, 15.777], [-12.714, 3.854, 15.822], [-15.494, 3.812, 15.781], [-4.438, 0.668, 15.84], [-12.717, 0.751, 15.834], [-15.518, 0.673, 15.825], [-4.38, 3.744, 15.823], [-7.237, 0.82, 15.844], [-0.254, 5.215, 17.873], [-14.1, 5.227, 17.869], [-14.109, 2.266, 17.74], [-11.33, 2.272, 17.726], [-5.798, 5.237, 17.872], [-3.025, 5.212, 17.854], [-3.012, 2.257, 17.744], [-0.258, 2.266, 17.724], [-11.332, 5.242, 17.859], [-8.558, 5.257, 17.841], [-8.58, 2.328, 17.699], [-5.806, 2.294, 17.715], [-15.482, 3.702, 19.792], [-15.483, 0.854, 19.791], [-12.716, 0.829, 19.796], [-12.725, 3.673, 19.793], [-4.413, 3.72, 19.782], [-4.42, 0.857, 19.777], [-1.641, 0.812, 19.783], [-1.633, 3.686, 19.79], [-9.96, 3.738, 19.77], [-9.948, 0.87, 19.78], [-7.188, 0.853, 19.774], [-7.186, 3.7, 19.77], [-0.255, 5.224, 21.731], [-14.101, 5.223, 21.713], [-14.111, 2.244, 21.882], [-11.342, 2.291, 21.822], [-5.8, 5.244, 21.714], [-3.026, 5.234, 21.738], [-3.03, 2.272, 21.786], [-0.243, 2.238, 21.821], [-11.339, 5.23, 21.745], [-8.567, 5.246, 21.706], [-8.563, 2.311, 21.808], [-5.816, 2.303, 21.818]]}, "structure_relaxed_in_r2scan": {"lattice_angstrom": [[0.0, 5.92, 0.0], [-16.617, 0.0, 0.0], [-0.99, 0.06, 41.775]], "species": ["Cu", "Cu", "Cu", "Cu", "Au", "Cu", "Cu", "Au", "Au", "Au", "Au", "Au", "Au", "Au", "Au", "Au", "Au", "Au", "Au", "Au", "Au", "Au", "In", "Au", "Au", "In", "In", "As", "In", "As", "In", "As", "As", "As", "Ga", "Ga", "Ga", "As", "As", "As", "Ga", "As", "As", "As", "As", "In", "In", "In", "In", "Ga", "Ga", "Ga", "Ga", "As", "As", "As", "As", "As", "In", "As", "In", "As", "In", "As", "In", "Ga", "As", "Ga", "As", "Ga", "As", "Ga", "As", "As", "In", "As", "In", "As", "In", "As", "In", "Ga", "As", "Ga", "As", "Ga", "As", "Ga", "As", "As", "In", "As", "In", "As", "In", "As", "In", "Ga", "As", "Ga", "As", "Ga", "As", "Ga", "As", "As", "As", "As", "As", "In", "In", "In", "In", "Ga", "Ga", "Ga", "Ga", "As", "As", "As", "As", "As", "As", "As", "As", "In", "In", "In", "In", "Au", "In", "Au", "Au", "Au", "Au", "Au", "Au", "Au", "Au", "Au", "Au", "Au", "Cu", "Au", "Au", "Cu", "Au", "Cu", "Au", "Cu", "Au", "Cu", "Cu", "Au", "Au", "Au", "Au", "Au", "Au", "Au", "Au", "Au", "Au", "Au", "Au", "Cu", "Au", "Cu", "Au", "Cu", "Au", "Cu", "Au", "Cu", "Au", "Cu", "Au", "Au", "Au", "Au", "Au", "Au", "Au", "Au", "Au", "Au", "Au", "Au", "Au"], "cartesian_positions_angstrom": [[-8.96, 3.705, -18.021], [-11.712, 0.689, -18.066], [-3.464, 3.71, -18.061], [-6.203, 0.645, -17.981], [-0.594, 3.7, -18.062], [-0.624, 0.726, -18.029], [-14.531, 3.74, -18.022], [-3.464, 0.706, -18.067], [-8.9, 0.681, -18.079], [-6.248, 3.821, -18.006], [-14.492, 0.546, -17.967], [-11.814, 3.802, -18.0], [-2.003, 5.115, -16.208], [-2.012, 2.231, -16.178], [-10.337, 5.166, -16.125], [-4.879, 2.185, -16.097], [-7.622, 2.2, -16.076], [-15.86, 2.257, -16.047], [-4.824, 5.098, -16.02], [-13.131, 2.287, -16.024], [-10.38, 2.129, -16.169], [-15.866, 5.297, -15.869], [-13.059, 5.397, -15.716], [-7.606, 5.286, -15.882], [-3.305, 0.722, -14.287], [-6.218, 2.816, -13.712], [-10.337, 3.016, -13.616], [-8.215, 4.562, -13.506], [-14.538, 2.789, -13.594], [-16.491, 4.574, -13.477], [-2.009, 3.078, -13.523], [-12.512, 4.476, -13.279], [-4.182, 4.519, -13.236], [-10.367, 1.363, -11.532], [-8.271, 5.939, -11.445], [-16.587, 5.898, -11.398], [-12.45, 5.942, -11.334], [-6.217, 1.398, -11.459], [-14.527, 1.334, -11.422], [-2.052, 1.344, -11.451], [-4.177, 5.951, -11.265], [-8.313, 4.588, -9.359], [-12.431, 4.557, -9.301], [-16.609, 4.562, -9.32], [-4.145, 4.548, -9.252], [-10.36, 2.953, -9.42], [-14.526, 2.988, -9.379], [-6.247, 2.993, -9.379], [-2.058, 2.965, -9.366], [-12.449, 5.933, -7.251], [-16.605, 5.931, -7.258], [-8.309, 5.928, -7.268], [-4.156, 5.94, -7.232], [-10.376, 1.383, -7.299], [-14.528, 1.377, -7.291], [-6.236, 1.38, -7.291], [-2.07, 1.367, -7.276], [-12.462, 4.557, -5.193], [-14.54, 2.96, -5.193], [-8.308, 4.557, -5.193], [-10.385, 2.96, -5.193], [-4.154, 4.557, -5.193], [-6.231, 2.96, -5.193], [-16.617, 4.557, -5.193], [-2.077, 2.96, -5.193], [-12.462, 0.0, -3.116], [-14.54, 1.363, -3.116], [-8.308, 0.0, -3.116], [-10.385, 1.363, -3.116], [-4.154, 0.0, -3.116], [-6.231, 1.363, -3.116], [-16.617, 0.0, -3.116], [-2.077, 1.363, -3.116], [-12.462, 4.557, -1.038], [-14.54, 2.96, -1.038], [-8.308, 4.557, -1.038], [-10.385, 2.96, -1.038], [-4.154, 4.557, -1.038], [-6.231, 2.96, -1.038], [-16.617, 4.557, -1.038], [-2.077, 2.96, -1.038], [-12.462, 0.0, 1.038], [-14.54, 1.363, 1.038], [-8.308, 0.0, 1.038], [-10.385, 1.363, 1.038], [-4.154, 0.0, 1.038], [-6.231, 1.363, 1.038], [-16.617, 0.0, 1.038], [-2.077, 1.363, 1.038], [-12.462, 4.557, 3.116], [-14.54, 2.96, 3.116], [-8.308, 4.557, 3.116], [-10.385, 2.96, 3.116], [-4.154, 4.557, 3.116], [-6.231, 2.96, 3.116], [-16.617, 4.557, 3.116], [-2.077, 2.96, 3.116], [-12.462, 0.0, 5.193], [-14.54, 1.363, 5.193], [-8.308, 0.0, 5.193], [-10.385, 1.363, 5.193], [-4.154, 0.0, 5.193], [-6.231, 1.363, 5.193], [-16.617, 0.0, 5.193], [-2.077, 1.363, 5.193], [-8.33, 4.537, 7.229], [-4.155, 4.542, 7.244], [-16.617, 4.555, 7.252], [-12.476, 4.567, 7.279], [-6.24, 2.965, 7.275], [-10.414, 2.953, 7.291], [-2.076, 2.957, 7.29], [-14.54, 2.953, 7.3], [-8.35, 5.91, 9.269], [-4.15, 5.898, 9.304], [-0.021, 5.944, 9.298], [-12.467, 5.926, 9.361], [-6.244, 1.292, 9.308], [-10.404, 1.36, 9.386], [-2.107, 1.352, 9.376], [-14.546, 1.357, 9.399], [-8.313, 4.51, 11.273], [-4.188, 4.544, 11.363], [-0.063, 4.544, 11.306], [-12.476, 4.64, 11.464], [-6.273, 2.844, 11.383], [-14.578, 2.993, 11.464], [-10.402, 2.934, 11.498], [-2.061, 2.856, 11.538], [-8.504, 5.482, 13.605], [-5.758, 5.385, 13.564], [-11.305, 5.329, 13.713], [-2.997, 5.164, 13.734], [-0.215, 5.374, 13.668], [-14.078, 5.264, 13.771], [-0.245, 2.272, 13.828], [-3.004, 2.121, 13.968], [-11.343, 2.269, 13.966], [-8.598, 2.392, 13.839], [-5.825, 2.248, 13.99], [-14.109, 2.205, 13.991], [-9.916, 0.653, 15.774], [-1.621, 0.665, 15.786], [-7.177, 3.981, 15.742], [-1.59, 3.866, 15.774], [-9.937, 3.87, 15.754], [-12.712, 3.857, 15.812], [-15.489, 3.816, 15.752], [-4.417, 0.635, 15.844], [-12.711, 0.727, 15.841], [-15.523, 0.655, 15.827], [-4.368, 3.752, 15.82], [-7.228, 0.796, 15.85], [-0.25, 5.212, 17.893], [-14.104, 5.217, 17.864], [-14.1, 2.258, 17.726], [-11.327, 2.268, 17.693], [-5.793, 5.229, 17.879], [-3.024, 5.195, 17.873], [-3.005, 2.252, 17.72], [-0.25, 2.276, 17.698], [-11.337, 5.242, 17.868], [-8.554, 5.263, 17.87], [-8.572, 2.324, 17.677], [-5.797, 2.292, 17.698], [-15.481, 3.685, 19.785], [-15.48, 0.877, 19.775], [-12.714, 0.839, 19.784], [-12.723, 3.646, 19.775], [-4.408, 3.708, 19.779], [-4.418, 0.874, 19.771], [-1.641, 0.814, 19.768], [-1.635, 3.66, 19.786], [-9.959, 3.725, 19.759], [-9.947, 0.897, 19.765], [-7.189, 0.862, 19.772], [-7.184, 3.672, 19.76], [-0.258, 5.222, 21.699], [-14.1, 5.23, 21.669], [-14.11, 2.249, 21.891], [-11.342, 2.284, 21.812], [-5.802, 5.237, 21.692], [-3.026, 5.229, 21.72], [-3.034, 2.262, 21.783], [-0.247, 2.231, 21.811], [-11.331, 5.222, 21.712], [-8.573, 5.236, 21.667], [-8.569, 2.31, 21.803], [-5.815, 2.296, 21.824]]}}, {"contact_face": "(100)", "contact_strains_percent": [3.6, -1.6], "area_angstrom2": 98.4, "formula": "As52Au66Cu18Ga24In28", "electron_barrier_eV": 0.11, "hole_barrier_eV": 0.41, "interface_energy_J_per_m2": 0.66, "k_mesh": [4, 2, 1], "largest_force_eV_per_angstrom": 0.036, "relaxation_settled": true, "thickest_mixed_layer_angstrom": 0.0, "contact_atoms": 84, "contact_atoms_over_3.6_angstrom_from_the_semiconductors": 60, "structure_from_the_learned_potential": {"lattice_angstrom": [[8.308, 0.0, 0.0], [0.0, 11.84, 0.0], [-0.024, -0.038, 41.527]], "species": ["Cu", "Cu", "Au", "Au", "Au", "Au", "Cu", "Cu", "Cu", "Au", "Au", "Cu", "Au", "Au", "Au", "Au", "Au", "Au", "Au", "Au", "Au", "Au", "Au", "Au", "As", "As", "As", "As", "In", "In", "In", "In", "Ga", "Ga", "Ga", "Ga", "As", "As", "As", "As", "As", "As", "As", "As", "In", "In", "In", "In", "Ga", "Ga", "Ga", "Ga", "As", "As", "As", "As", "As", "In", "As", "In", "As", "In", "As", "In", "Ga", "As", "Ga", "As", "Ga", "As", "Ga", "As", "As", "In", "As", "In", "As", "In", "As", "In", "Ga", "As", "Ga", "As", "Ga", "As", "Ga", "As", "As", "In", "As", "In", "As", "In", "As", "In", "Ga", "As", "Ga", "As", "Ga", "As", "Ga", "As", "As", "As", "As", "As", "In", "In", "In", "In", "Ga", "Ga", "Ga", "Ga", "As", "As", "As", "As", "As", "As", "In", "In", "In", "In", "As", "As", "Au", "Au", "Au", "Au", "Au", "Au", "Au", "Au", "Au", "Au", "Au", "Au", "Cu", "Au", "Au", "Cu", "Cu", "Cu", "Au", "Au", "Au", "Au", "Cu", "Cu", "Au", "Au", "Au", "Au", "Au", "Au", "Au", "Au", "Au", "Au", "Au", "Au", "Cu", "Au", "Cu", "Au", "Cu", "Au", "Cu", "Au", "Cu", "Au", "Cu", "Au", "Au", "Au", "Au", "Au", "Au", "Au", "Au", "Au", "Au", "Au", "Au", "Au"], "cartesian_positions_angstrom": [[5.236, 9.758, -17.806], [1.081, 9.758, -17.806], [3.131, 3.878, -17.845], [7.285, 3.878, -17.845], [7.233, 11.742, -17.804], [3.078, 11.742, -17.804], [5.169, 1.801, -17.787], [1.015, 1.802, -17.787], [1.108, 5.799, -17.818], [3.206, 7.658, -17.803], [7.36, 7.658, -17.803], [5.263, 5.799, -17.818], [5.215, 3.819, -15.972], [1.061, 3.819, -15.972], [3.166, 9.728, -15.929], [7.321, 9.728, -15.929], [5.303, 7.747, -15.84], [1.149, 7.747, -15.84], [7.221, 1.842, -15.797], [3.067, 1.842, -15.797], [1.01, 11.789, -15.708], [5.164, 11.789, -15.708], [7.404, 5.869, -15.625], [3.25, 5.869, -15.624], [0.179, 10.544, -13.531], [4.333, 10.544, -13.531], [8.164, 4.618, -13.491], [4.01, 4.618, -13.491], [6.135, 2.944, -13.478], [1.981, 2.944, -13.478], [2.195, 8.856, -13.471], [6.349, 8.856, -13.47], [4.087, 11.83, -11.42], [8.241, 11.83, -11.42], [4.228, 5.916, -11.399], [0.074, 5.916, -11.399], [6.162, 1.338, -11.439], [2.008, 1.338, -11.439], [2.156, 7.262, -11.423], [6.31, 7.262, -11.423], [4.137, 10.481, -9.341], [8.291, 10.481, -9.341], [0.026, 4.554, -9.334], [4.18, 4.554, -9.334], [6.252, 2.961, -9.361], [2.098, 2.961, -9.361], [2.064, 8.89, -9.354], [6.218, 8.89, -9.354], [0.002, 11.846, -7.262], [4.157, 11.846, -7.262], [0.003, 5.924, -7.26], [4.157, 5.924, -7.26], [6.232, 7.288, -7.279], [2.077, 7.288, -7.279], [6.238, 1.367, -7.279], [2.084, 1.367, -7.278], [0.0, 10.478, -5.193], [6.231, 8.88, -5.193], [0.0, 4.557, -5.193], [6.231, 2.96, -5.193], [4.154, 10.478, -5.193], [2.077, 8.88, -5.193], [4.154, 4.557, -5.193], [2.077, 2.96, -5.193], [0.0, 0.0, -3.116], [6.231, 7.283, -3.116], [0.0, 5.92, -3.116], [6.231, 1.363, -3.116], [4.154, 0.0, -3.116], [2.077, 7.283, -3.116], [4.154, 5.92, -3.116], [2.077, 1.363, -3.116], [0.0, 10.478, -1.038], [6.231, 8.88, -1.038], [0.0, 4.557, -1.038], [6.231, 2.96, -1.038], [4.154, 10.478, -1.038], [2.077, 8.88, -1.038], [4.154, 4.557, -1.038], [2.077, 2.96, -1.038], [0.0, 0.0, 1.038], [6.231, 7.283, 1.038], [0.0, 5.92, 1.038], [6.231, 1.363, 1.038], [4.154, 0.0, 1.038], [2.077, 7.283, 1.038], [4.154, 5.92, 1.038], [2.077, 1.363, 1.038], [0.0, 10.478, 3.116], [6.231, 8.88, 3.116], [0.0, 4.557, 3.116], [6.231, 2.96, 3.116], [4.154, 10.478, 3.116], [2.077, 8.88, 3.116], [4.154, 4.557, 3.116], [2.077, 2.96, 3.116], [0.0, 0.0, 5.193], [6.231, 7.283, 5.193], [0.0, 5.92, 5.193], [6.231, 1.363, 5.193], [4.154, 0.0, 5.193], [2.077, 7.283, 5.193], [4.154, 5.92, 5.193], [2.077, 1.363, 5.193], [0.015, 4.543, 7.257], [4.169, 4.543, 7.257], [4.132, 10.472, 7.265], [8.286, 10.472, 7.265], [2.059, 8.882, 7.269], [6.213, 8.883, 7.269], [2.086, 2.951, 7.278], [6.24, 2.951, 7.278], [4.216, 5.909, 9.32], [0.061, 5.909, 9.32], [4.078, 11.822, 9.344], [8.232, 11.822, 9.344], [6.297, 7.254, 9.339], [2.143, 7.254, 9.339], [1.998, 1.329, 9.358], [6.152, 1.329, 9.358], [4.005, 4.612, 11.413], [8.159, 4.612, 11.413], [2.169, 8.845, 11.386], [6.324, 8.845, 11.386], [6.132, 2.94, 11.393], [1.978, 2.94, 11.393], [4.308, 10.529, 11.451], [0.154, 10.529, 11.451], [3.22, 5.837, 13.549], [7.374, 5.836, 13.55], [5.141, 11.755, 13.633], [0.987, 11.755, 13.633], [7.198, 1.808, 13.708], [3.044, 1.808, 13.708], [1.118, 7.718, 13.748], [5.272, 7.718, 13.748], [7.291, 9.695, 13.849], [3.137, 9.695, 13.849], [5.188, 3.777, 13.888], [1.034, 3.777, 13.888], [5.145, 1.767, 15.706], [7.331, 7.622, 15.719], [3.177, 7.622, 15.719], [0.991, 1.767, 15.706], [5.234, 5.764, 15.732], [1.079, 5.764, 15.733], [7.206, 11.709, 15.723], [3.052, 11.709, 15.723], [3.106, 3.844, 15.76], [7.26, 3.844, 15.76], [1.052, 9.722, 15.724], [5.206, 9.722, 15.724], [5.212, 7.739, 17.728], [7.278, 5.759, 17.78], [5.18, 3.765, 17.727], [7.246, 1.802, 17.733], [5.161, 11.669, 17.723], [7.271, 9.687, 17.678], [1.058, 7.739, 17.728], [3.124, 5.759, 17.78], [1.026, 3.765, 17.727], [3.091, 1.802, 17.733], [1.007, 11.669, 17.723], [3.117, 9.687, 17.678], [5.194, 5.756, 19.722], [7.279, 7.764, 19.724], [5.172, 1.786, 19.722], [7.254, 3.76, 19.723], [5.187, 9.712, 19.722], [7.244, 11.643, 19.723], [1.04, 5.756, 19.722], [3.125, 7.764, 19.724], [1.018, 1.786, 19.722], [3.1, 3.76, 19.723], [1.033, 9.712, 19.722], [3.09, 11.643, 19.723], [5.214, 7.737, 21.717], [7.279, 5.757, 21.666], [5.18, 3.762, 21.717], [7.246, 1.799, 21.714], [5.162, 11.667, 21.723], [7.273, 9.686, 21.766], [1.06, 7.737, 21.717], [3.125, 5.757, 21.666], [1.026, 3.762, 21.716], [3.092, 1.799, 21.714], [1.008, 11.667, 21.722], [3.119, 9.685, 21.766]]}, "structure_relaxed_in_r2scan": {"lattice_angstrom": [[8.308, 0.0, 0.0], [0.0, 11.84, 0.0], [-0.043, -0.017, 41.498]], "species": ["Cu", "Cu", "Au", "Au", "Au", "Au", "Cu", "Cu", "Cu", "Au", "Au", "Cu", "Au", "Au", "Au", "Au", "Au", "Au", "Au", "Au", "Au", "Au", "Au", "Au", "As", "As", "As", "As", "In", "In", "In", "In", "Ga", "Ga", "Ga", "Ga", "As", "As", "As", "As", "As", "As", "As", "As", "In", "In", "In", "In", "Ga", "Ga", "Ga", "Ga", "As", "As", "As", "As", "As", "In", "As", "In", "As", "In", "As", "In", "Ga", "As", "Ga", "As", "Ga", "As", "Ga", "As", "As", "In", "As", "In", "As", "In", "As", "In", "Ga", "As", "Ga", "As", "Ga", "As", "Ga", "As", "As", "In", "As", "In", "As", "In", "As", "In", "Ga", "As", "Ga", "As", "Ga", "As", "Ga", "As", "As", "As", "As", "As", "In", "In", "In", "In", "Ga", "Ga", "Ga", "Ga", "As", "As", "As", "As", "As", "As", "In", "In", "In", "In", "As", "As", "Au", "Au", "Au", "Au", "Au", "Au", "Au", "Au", "Au", "Au", "Au", "Au", "Cu", "Au", "Au", "Cu", "Cu", "Cu", "Au", "Au", "Au", "Au", "Cu", "Cu", "Au", "Au", "Au", "Au", "Au", "Au", "Au", "Au", "Au", "Au", "Au", "Au", "Cu", "Au", "Cu", "Au", "Cu", "Au", "Cu", "Au", "Cu", "Au", "Cu", "Au", "Au", "Au", "Au", "Au", "Au", "Au", "Au", "Au", "Au", "Au", "Au", "Au"], "cartesian_positions_angstrom": [[5.243, 9.746, -17.797], [1.089, 9.746, -17.797], [3.146, 3.898, -17.846], [7.301, 3.898, -17.846], [7.25, 11.721, -17.808], [3.096, 11.721, -17.808], [5.178, 1.761, -17.788], [1.024, 1.762, -17.788], [1.11, 5.769, -17.838], [3.214, 7.605, -17.796], [7.368, 7.605, -17.796], [5.264, 5.769, -17.838], [5.207, 3.764, -16.009], [1.053, 3.764, -16.009], [3.17, 9.693, -15.966], [7.325, 9.693, -15.966], [5.323, 7.71, -15.834], [1.169, 7.71, -15.834], [7.199, 1.818, -15.807], [3.045, 1.818, -15.807], [0.991, 11.778, -15.711], [5.145, 11.778, -15.711], [7.427, 5.837, -15.608], [3.273, 5.837, -15.608], [0.15, 10.554, -13.522], [4.304, 10.554, -13.522], [8.18, 4.633, -13.459], [4.026, 4.633, -13.458], [6.153, 2.961, -13.502], [1.999, 2.961, -13.502], [2.158, 8.863, -13.49], [6.312, 8.863, -13.49], [4.083, 11.84, -11.419], [8.237, 11.84, -11.419], [4.223, 5.932, -11.386], [0.069, 5.932, -11.386], [6.159, 1.355, -11.443], [2.005, 1.355, -11.443], [2.15, 7.283, -11.417], [6.304, 7.283, -11.417], [4.135, 10.495, -9.335], [8.29, 10.495, -9.335], [0.022, 4.564, -9.325], [4.176, 4.564, -9.325], [6.248, 2.969, -9.368], [2.094, 2.969, -9.368], [2.063, 8.904, -9.358], [6.217, 8.904, -9.358], [0.002, 11.85, -7.262], [4.156, 11.85, -7.263], [0.001, 5.928, -7.26], [4.155, 5.928, -7.26], [6.229, 7.293, -7.28], [2.075, 7.293, -7.28], [6.235, 1.372, -7.28], [2.081, 1.372, -7.28], [0.0, 10.478, -5.193], [6.231, 8.88, -5.193], [0.0, 4.557, -5.193], [6.231, 2.96, -5.193], [4.154, 10.478, -5.193], [2.077, 8.88, -5.193], [4.154, 4.557, -5.193], [2.077, 2.96, -5.193], [0.0, 0.0, -3.116], [6.231, 7.283, -3.116], [0.0, 5.92, -3.116], [6.231, 1.363, -3.116], [4.154, 0.0, -3.116], [2.077, 7.283, -3.116], [4.154, 5.92, -3.116], [2.077, 1.363, -3.116], [0.0, 10.478, -1.038], [6.231, 8.88, -1.038], [0.0, 4.557, -1.038], [6.231, 2.96, -1.038], [4.154, 10.478, -1.038], [2.077, 8.88, -1.038], [4.154, 4.557, -1.038], [2.077, 2.96, -1.038], [0.0, 0.0, 1.038], [6.231, 7.283, 1.038], [0.0, 5.92, 1.038], [6.231, 1.363, 1.038], [4.154, 0.0, 1.038], [2.077, 7.283, 1.038], [4.154, 5.92, 1.038], [2.077, 1.363, 1.038], [0.0, 10.478, 3.116], [6.231, 8.88, 3.116], [0.0, 4.557, 3.116], [6.231, 2.96, 3.116], [4.154, 10.478, 3.116], [2.077, 8.88, 3.116], [4.154, 4.557, 3.116], [2.077, 2.96, 3.116], [0.0, 0.0, 5.193], [6.231, 7.283, 5.193], [0.0, 5.92, 5.193], [6.231, 1.363, 5.193], [4.154, 0.0, 5.193], [2.077, 7.283, 5.193], [4.154, 5.92, 5.193], [2.077, 1.363, 5.193], [0.014, 4.553, 7.252], [4.168, 4.553, 7.252], [4.131, 10.484, 7.262], [8.285, 10.484, 7.262], [2.058, 8.892, 7.274], [6.212, 8.892, 7.274], [2.086, 2.956, 7.285], [6.24, 2.956, 7.285], [4.213, 5.924, 9.311], [0.059, 5.924, 9.311], [4.075, 11.832, 9.344], [8.229, 11.832, 9.344], [6.294, 7.275, 9.339], [2.14, 7.275, 9.339], [1.996, 1.348, 9.366], [6.15, 1.348, 9.366], [4.017, 4.626, 11.386], [8.171, 4.626, 11.386], [2.135, 8.854, 11.414], [6.289, 8.854, 11.414], [6.146, 2.955, 11.425], [1.991, 2.955, 11.425], [4.281, 10.544, 11.447], [0.127, 10.544, 11.447], [3.246, 5.815, 13.54], [7.4, 5.815, 13.54], [5.117, 11.752, 13.644], [0.963, 11.752, 13.644], [7.172, 1.792, 13.729], [3.018, 1.792, 13.729], [1.14, 7.691, 13.756], [5.295, 7.691, 13.756], [7.296, 9.669, 13.896], [3.142, 9.669, 13.897], [5.176, 3.734, 13.933], [1.022, 3.734, 13.933], [5.147, 1.74, 15.718], [7.334, 7.582, 15.724], [3.18, 7.582, 15.724], [0.993, 1.74, 15.718], [5.231, 5.746, 15.759], [1.077, 5.746, 15.76], [7.217, 11.701, 15.737], [3.063, 11.701, 15.737], [3.114, 3.876, 15.773], [7.268, 3.876, 15.773], [1.056, 9.723, 15.727], [5.21, 9.723, 15.727], [5.217, 7.744, 17.72], [7.278, 5.76, 17.812], [5.189, 3.744, 17.73], [7.261, 1.798, 17.729], [5.173, 11.664, 17.746], [7.278, 9.682, 17.664], [1.062, 7.744, 17.72], [3.124, 5.76, 17.812], [1.035, 3.744, 17.73], [3.106, 1.798, 17.729], [1.019, 11.664, 17.746], [3.124, 9.682, 17.664], [5.205, 5.76, 19.714], [7.29, 7.788, 19.714], [5.175, 1.779, 19.715], [7.265, 3.748, 19.714], [5.197, 9.706, 19.715], [7.251, 11.629, 19.714], [1.051, 5.76, 19.714], [3.136, 7.788, 19.714], [1.021, 1.779, 19.715], [3.111, 3.748, 19.714], [1.043, 9.706, 19.715], [3.097, 11.629, 19.714], [5.213, 7.746, 21.708], [7.275, 5.762, 21.616], [5.185, 3.745, 21.697], [7.257, 1.799, 21.7], [5.169, 11.666, 21.683], [7.274, 9.684, 21.764], [1.059, 7.746, 21.708], [3.121, 5.762, 21.616], [1.031, 3.745, 21.697], [3.103, 1.799, 21.7], [1.015, 11.666, 21.683], [3.12, 9.684, 21.764]]}}, {"contact_face": "(110)", "contact_strains_percent": [4.4, 3.6], "area_angstrom2": 49.2, "formula": "As26Au30Cu8Ga14In14", "electron_barrier_eV": 0.27, "hole_barrier_eV": 0.25, "interface_energy_J_per_m2": 0.45, "k_mesh": [4, 4, 1], "largest_force_eV_per_angstrom": 0.027, "relaxation_settled": true, "thickest_mixed_layer_angstrom": 0.0, "contact_atoms": 38, "contact_atoms_over_3.6_angstrom_from_the_semiconductors": 24, "structure_from_the_learned_potential": {"lattice_angstrom": [[4.154, 5.92, 0.0], [-4.154, 5.92, 0.0], [1.006, -3.781, 41.253]], "species": ["Cu", "Cu", "Au", "Au", "Au", "Au", "Au", "Au", "Au", "Au", "In", "In", "As", "As", "Ga", "Ga", "As", "As", "As", "As", "In", "In", "Ga", "Ga", "As", "As", "As", "In", "As", "In", "Ga", "As", "Ga", "As", "As", "In", "As", "In", "Ga", "As", "Ga", "As", "As", "In", "As", "In", "Ga", "As", "Ga", "As", "As", "As", "In", "In", "Ga", "Ga", "As", "As", "As", "As", "In", "In", "Ga", "Ga", "Au", "Au", "Au", "Au", "Au", "Au", "Cu", "Cu", "Au", "Au", "Au", "Au", "Cu", "Cu", "Au", "Au", "Au", "Au", "Au", "Au", "Cu", "Cu", "Au", "Au", "Au", "Au", "Au", "Au"], "cartesian_positions_angstrom": [[-1.014, 6.414, -17.567], [3.141, 6.414, -17.567], [-0.992, 9.372, -17.458], [-0.992, 3.452, -17.458], [-3.126, 4.925, -16.047], [1.139, 7.932, -16.073], [1.028, 4.925, -16.047], [1.139, 2.012, -16.073], [-1.021, 6.478, -14.918], [3.133, 6.478, -14.918], [2.118, 8.802, -13.63], [-2.036, 8.802, -13.63], [-0.002, 10.493, -13.504], [-0.002, 4.573, -13.504], [0.021, 11.838, -11.391], [0.021, 5.918, -11.391], [2.086, 7.284, -11.462], [-2.069, 7.284, -11.462], [0.0, 10.476, -9.33], [0.0, 4.556, -9.33], [-2.079, 8.883, -9.371], [2.075, 8.883, -9.371], [0.003, 11.845, -7.263], [0.003, 5.925, -7.263], [-2.074, 7.29, -7.279], [2.08, 7.29, -7.279], [0.0, 10.478, -5.193], [-2.077, 8.88, -5.193], [0.0, 4.557, -5.193], [-2.077, 2.96, -5.193], [-4.154, 5.92, -3.116], [-2.077, 7.283, -3.116], [0.0, 5.92, -3.116], [2.077, 7.283, -3.116], [0.0, 10.478, -1.038], [-2.077, 8.88, -1.038], [0.0, 4.557, -1.038], [-2.077, 2.96, -1.038], [-4.154, 5.92, 1.038], [-2.077, 7.283, 1.038], [0.0, 5.92, 1.038], [2.077, 7.283, 1.038], [0.0, 10.478, 3.116], [-2.077, 8.88, 3.116], [0.0, 4.557, 3.116], [-2.077, 2.96, 3.116], [-4.154, 5.92, 5.193], [-2.077, 7.283, 5.193], [0.0, 5.92, 5.193], [2.077, 7.283, 5.193], [-0.003, 10.451, 7.227], [-0.003, 4.531, 7.227], [-2.081, 8.851, 7.316], [2.073, 8.851, 7.316], [-0.003, 5.899, 9.26], [-0.003, 11.819, 9.261], [2.074, 7.26, 9.424], [-2.08, 7.26, 9.424], [-0.005, 4.449, 11.248], [-0.005, 10.37, 11.249], [2.071, 8.746, 11.64], [-2.083, 8.746, 11.64], [-0.01, 5.898, 13.197], [-0.01, 11.818, 13.198], [-2.086, 7.288, 13.935], [2.068, 7.288, 13.936], [2.072, 4.379, 14.259], [-2.081, 4.38, 14.259], [-0.007, 2.683, 15.484], [-0.007, 8.603, 15.485], [-0.008, 5.637, 15.657], [-0.008, 11.552, 15.658], [-2.086, 7.064, 16.835], [2.069, 7.064, 16.836], [2.069, 4.071, 16.98], [-2.084, 4.071, 16.98], [-0.01, 8.536, 18.26], [-0.009, 2.616, 18.259], [-0.008, 11.535, 18.32], [-0.008, 5.615, 18.319], [2.068, 7.078, 19.661], [-2.086, 4.123, 19.695], [-2.086, 7.078, 19.661], [2.068, 4.123, 19.695], [-0.009, 5.607, 21.051], [-0.009, 11.527, 21.051], [-0.009, 8.543, 21.008], [-0.009, 2.622, 21.008], [2.051, 4.111, 22.428], [2.09, 7.079, 22.45], [-2.103, 4.111, 22.428], [-2.064, 7.08, 22.45]]}, "structure_relaxed_in_r2scan": {"lattice_angstrom": [[4.154, 5.92, 0.0], [-4.154, 5.92, 0.0], [0.991, -3.831, 41.185]], "species": ["Cu", "Cu", "Au", "Au", "Au", "Au", "Au", "Au", "Au", "Au", "In", "In", "As", "As", "Ga", "Ga", "As", "As", "As", "As", "In", "In", "Ga", "Ga", "As", "As", "As", "In", "As", "In", "Ga", "As", "Ga", "As", "As", "In", "As", "In", "Ga", "As", "Ga", "As", "As", "In", "As", "In", "Ga", "As", "Ga", "As", "As", "As", "In", "In", "Ga", "Ga", "As", "As", "As", "As", "In", "In", "Ga", "Ga", "Au", "Au", "Au", "Au", "Au", "Au", "Cu", "Cu", "Au", "Au", "Au", "Au", "Cu", "Cu", "Au", "Au", "Au", "Au", "Au", "Au", "Cu", "Cu", "Au", "Au", "Au", "Au", "Au", "Au"], "cartesian_positions_angstrom": [[-1.008, 6.42, -17.568], [3.146, 6.42, -17.568], [-0.984, 9.406, -17.456], [-0.984, 3.486, -17.455], [-3.105, 4.902, -16.018], [1.173, 7.91, -16.09], [1.049, 4.902, -16.018], [1.173, 1.99, -16.09], [-0.995, 6.475, -14.919], [3.159, 6.475, -14.919], [2.108, 8.778, -13.644], [-2.046, 8.778, -13.644], [-0.026, 10.479, -13.484], [-0.026, 4.559, -13.484], [-0.002, 11.839, -11.397], [-0.002, 5.919, -11.397], [2.061, 7.281, -11.433], [-2.093, 7.281, -11.433], [-0.014, 10.482, -9.33], [-0.014, 4.562, -9.33], [-2.092, 8.884, -9.364], [2.062, 8.884, -9.364], [-0.004, 11.842, -7.26], [-0.004, 5.922, -7.26], [-2.082, 7.29, -7.279], [2.073, 7.29, -7.279], [0.0, 10.478, -5.193], [-2.077, 8.88, -5.193], [0.0, 4.557, -5.193], [-2.077, 2.96, -5.193], [-4.154, 5.92, -3.116], [-2.077, 7.283, -3.116], [0.0, 5.92, -3.116], [2.077, 7.283, -3.116], [0.0, 10.478, -1.038], [-2.077, 8.88, -1.038], [0.0, 4.557, -1.038], [-2.077, 2.96, -1.038], [-4.154, 5.92, 1.038], [-2.077, 7.283, 1.038], [0.0, 5.92, 1.038], [2.077, 7.283, 1.038], [0.0, 10.478, 3.116], [-2.077, 8.88, 3.116], [0.0, 4.557, 3.116], [-2.077, 2.96, 3.116], [-4.154, 5.92, 5.193], [-2.077, 7.283, 5.193], [0.0, 5.92, 5.193], [2.077, 7.283, 5.193], [0.001, 10.458, 7.224], [0.001, 4.538, 7.224], [-2.077, 8.853, 7.314], [2.078, 8.853, 7.314], [0.003, 5.909, 9.259], [0.003, 11.829, 9.26], [2.08, 7.276, 9.415], [-2.074, 7.276, 9.415], [0.001, 4.464, 11.252], [0.001, 10.384, 11.253], [2.079, 8.753, 11.666], [-2.075, 8.753, 11.666], [-0.001, 5.881, 13.227], [-0.001, 11.801, 13.228], [-2.068, 7.292, 13.946], [2.086, 7.291, 13.946], [2.058, 4.381, 14.29], [-2.095, 4.381, 14.29], [-0.004, 2.678, 15.516], [-0.004, 8.598, 15.517], [0.002, 5.651, 15.691], [0.001, 11.568, 15.692], [-2.07, 7.064, 16.852], [2.085, 7.064, 16.852], [2.072, 4.067, 16.984], [-2.081, 4.067, 16.984], [-0.01, 8.542, 18.229], [-0.01, 2.621, 18.229], [0.001, 11.514, 18.337], [0.001, 5.595, 18.337], [2.064, 7.059, 19.659], [-2.064, 4.126, 19.693], [-2.09, 7.059, 19.659], [2.089, 4.126, 19.693], [-0.017, 5.602, 21.032], [-0.017, 11.522, 21.033], [-0.004, 8.529, 20.961], [-0.004, 2.609, 20.961], [2.018, 4.092, 22.386], [2.097, 7.077, 22.421], [-2.136, 4.092, 22.386], [-2.058, 7.078, 22.421]]}}, {"contact_face": "(110)", "contact_strains_percent": [4.4, 3.6], "area_angstrom2": 73.8, "formula": "As38Au42Cu12Ga18In22", "electron_barrier_eV": 0.15, "hole_barrier_eV": 0.37, "interface_energy_J_per_m2": 0.6, "k_mesh": [4, 4, 1], "largest_force_eV_per_angstrom": 0.094, "relaxation_settled": true, "thickest_mixed_layer_angstrom": 1.6, "contact_atoms": 54, "contact_atoms_over_3.6_angstrom_from_the_semiconductors": 31, "structure_from_the_learned_potential": {"lattice_angstrom": [[4.154, 5.92, 0.0], [-8.308, 5.92, 0.0], [-1.405, 0.98, 39.798]], "species": ["Au", "Au", "Au", "Au", "Au", "Au", "Au", "Cu", "Cu", "Cu", "Au", "Au", "Au", "Au", "Au", "Au", "Au", "Au", "In", "As", "In", "As", "In", "As", "As", "Ga", "As", "Ga", "As", "Ga", "As", "In", "As", "As", "In", "In", "Ga", "Ga", "Ga", "As", "As", "As", "As", "In", "As", "In", "As", "In", "Ga", "As", "Ga", "As", "Ga", "As", "As", "In", "As", "In", "As", "In", "Ga", "As", "Ga", "As", "Ga", "As", "As", "In", "As", "In", "As", "In", "Ga", "As", "Ga", "As", "Ga", "As", "As", "As", "As", "In", "In", "In", "Ga", "Ga", "Ga", "As", "As", "As", "In", "As", "As", "In", "Au", "In", "Au", "Au", "Au", "In", "Au", "Au", "Au", "Au", "Cu", "Au", "Cu", "Cu", "Au", "Au", "Au", "Au", "Au", "Au", "Cu", "Cu", "Cu", "Au", "Au", "Au", "Au", "Au", "Au", "Au", "Au", "Au", "Cu", "Cu", "Cu", "Au", "Au", "Au"], "cartesian_positions_angstrom": [[1.182, 2.012, -18.323], [-2.809, 4.969, -18.183], [-4.193, 8.81, -18.24], [2.607, 6.862, -18.177], [-0.071, 5.857, -18.09], [-1.338, 9.916, -17.943], [-3.615, 11.285, -17.063], [1.916, 4.322, -16.898], [-4.838, 6.507, -16.863], [0.712, 8.236, -16.766], [-2.08, 7.435, -16.768], [-0.866, 3.419, -16.733], [-6.897, 7.794, -15.648], [-3.281, 4.751, -15.528], [2.766, 6.748, -15.397], [-0.048, 6.067, -15.321], [-4.211, 8.73, -15.415], [-6.069, 5.063, -14.888], [-1.819, 8.003, -14.054], [-4.257, 11.075, -13.828], [-1.936, 2.867, -13.681], [0.067, 4.571, -13.35], [-6.064, 9.02, -13.384], [-4.299, 4.179, -13.274], [-2.121, 7.192, -11.535], [-4.151, 11.939, -11.436], [2.047, 7.32, -11.458], [-4.153, 5.81, -11.359], [-6.149, 7.287, -11.424], [-0.005, 5.904, -11.299], [-4.135, 10.51, -9.399], [-2.104, 8.858, -9.453], [-4.165, 4.508, -9.286], [0.016, 4.548, -9.266], [-2.062, 2.957, -9.352], [-6.198, 8.894, -9.34], [-4.142, 11.839, -7.279], [-4.156, 5.922, -7.253], [-0.003, 5.942, -7.24], [-2.089, 7.302, -7.313], [-6.221, 7.289, -7.27], [2.088, 7.281, -7.272], [-4.154, 4.557, -5.193], [-2.077, 8.88, -5.193], [-4.154, 10.478, -5.193], [-6.231, 8.88, -5.193], [0.0, 4.557, -5.193], [-2.077, 2.96, -5.193], [-4.154, 5.92, -3.116], [-2.077, 7.283, -3.116], [-8.308, 5.92, -3.116], [-6.231, 7.283, -3.116], [0.0, 5.92, -3.116], [2.077, 7.283, -3.116], [-4.154, 4.557, -1.038], [-2.077, 8.88, -1.038], [-4.154, 10.478, -1.038], [-6.231, 8.88, -1.038], [0.0, 4.557, -1.038], [-2.077, 2.96, -1.038], [-4.154, 5.92, 1.038], [-2.077, 7.283, 1.038], [-8.308, 5.92, 1.038], [-6.231, 7.283, 1.038], [0.0, 5.92, 1.038], [2.077, 7.283, 1.038], [-4.154, 4.557, 3.116], [-2.077, 8.88, 3.116], [-4.154, 10.478, 3.116], [-6.231, 8.88, 3.116], [0.0, 4.557, 3.116], [-2.077, 2.96, 3.116], [-4.154, 5.92, 5.193], [-2.077, 7.283, 5.193], [-8.308, 5.92, 5.193], [-6.231, 7.283, 5.193], [0.0, 5.92, 5.193], [2.077, 7.283, 5.193], [-4.183, 10.406, 7.211], [-4.154, 4.549, 7.228], [0.025, 4.61, 7.32], [-2.042, 2.997, 7.234], [-2.073, 8.868, 7.283], [-6.282, 8.827, 7.354], [-4.159, 11.726, 9.265], [-4.184, 5.91, 9.268], [-0.003, 5.982, 9.413], [2.152, 7.308, 9.32], [-2.114, 7.301, 9.386], [-6.296, 7.203, 9.488], [-1.673, 3.375, 11.039], [-4.41, 10.148, 11.272], [-4.064, 4.546, 11.314], [-2.007, 8.801, 11.569], [0.253, 5.118, 11.759], [-6.195, 8.177, 11.991], [2.83, 6.24, 12.372], [-4.348, 6.049, 13.27], [-1.681, 6.814, 13.394], [0.904, 7.833, 13.386], [-0.355, 2.81, 13.369], [-3.199, 10.67, 13.48], [-6.319, 7.443, 14.658], [0.517, 5.274, 14.666], [-3.529, 8.293, 14.782], [-0.869, 9.43, 14.837], [-2.219, 4.448, 14.823], [3.389, 6.405, 14.897], [-5.581, 9.881, 15.906], [-4.25, 5.971, 16.072], [1.271, 7.886, 16.1], [-2.857, 10.891, 16.179], [-1.475, 6.858, 16.189], [-0.066, 2.902, 16.097], [-6.324, 7.39, 17.435], [0.603, 5.413, 17.409], [-0.834, 9.37, 17.559], [-3.575, 8.392, 17.524], [3.309, 6.377, 17.506], [-2.197, 4.42, 17.532], [-2.933, 10.826, 18.973], [-4.306, 5.887, 18.845], [-0.097, 2.932, 18.791], [-5.68, 9.829, 18.778], [-1.544, 6.892, 18.942], [1.231, 7.905, 18.868], [3.309, 6.396, 20.142], [-2.242, 4.449, 20.263], [-3.56, 8.374, 20.293], [-6.358, 7.379, 20.21], [0.597, 5.405, 20.165], [-0.845, 9.367, 20.285]]}, "structure_relaxed_in_r2scan": {"lattice_angstrom": [[4.154, 5.92, 0.0], [-8.308, 5.92, 0.0], [-1.371, 1.027, 39.747]], "species": ["Au", "Au", "Au", "Au", "Au", "Au", "Au", "Cu", "Cu", "Cu", "Au", "Au", "Au", "Au", "Au", "Au", "Au", "Au", "In", "As", "In", "As", "In", "As", "As", "Ga", "As", "Ga", "As", "Ga", "As", "In", "As", "As", "In", "In", "Ga", "Ga", "Ga", "As", "As", "As", "As", "In", "As", "In", "As", "In", "Ga", "As", "Ga", "As", "Ga", "As", "As", "In", "As", "In", "As", "In", "Ga", "As", "Ga", "As", "Ga", "As", "As", "In", "As", "In", "As", "In", "Ga", "As", "Ga", "As", "Ga", "As", "As", "As", "As", "In", "In", "In", "Ga", "Ga", "Ga", "As", "As", "As", "In", "As", "As", "In", "Au", "In", "Au", "Au", "Au", "In", "Au", "Au", "Au", "Au", "Cu", "Au", "Cu", "Cu", "Au", "Au", "Au", "Au", "Au", "Au", "Cu", "Cu", "Cu", "Au", "Au", "Au", "Au", "Au", "Au", "Au", "Au", "Au", "Cu", "Cu", "Cu", "Au", "Au", "Au"], "cartesian_positions_angstrom": [[1.123, 1.999, -18.308], [-2.812, 4.948, -18.205], [-4.183, 8.783, -18.259], [2.573, 6.824, -18.144], [-0.088, 5.806, -18.076], [-1.329, 9.927, -17.924], [-3.618, 11.263, -17.064], [1.908, 4.318, -16.855], [-4.823, 6.485, -16.864], [0.694, 8.18, -16.749], [-2.074, 7.419, -16.804], [-0.904, 3.373, -16.693], [-6.886, 7.803, -15.651], [-3.273, 4.711, -15.541], [2.794, 6.704, -15.379], [-0.094, 6.053, -15.312], [-4.194, 8.706, -15.443], [-6.079, 5.108, -14.887], [-1.806, 8.012, -14.08], [-4.247, 11.077, -13.78], [-1.912, 2.859, -13.696], [0.065, 4.583, -13.32], [-6.051, 9.041, -13.408], [-4.302, 4.189, -13.281], [-2.115, 7.218, -11.527], [-4.138, 11.957, -11.424], [2.053, 7.335, -11.442], [-4.145, 5.829, -11.379], [-6.145, 7.307, -11.424], [-0.001, 5.926, -11.294], [-4.133, 10.523, -9.387], [-2.104, 8.863, -9.452], [-4.169, 4.524, -9.297], [0.018, 4.552, -9.267], [-2.067, 2.97, -9.351], [-6.194, 8.902, -9.343], [-4.143, 11.844, -7.275], [-4.153, 5.92, -7.256], [-0.003, 5.938, -7.239], [-2.086, 7.302, -7.313], [-6.219, 7.292, -7.271], [2.085, 7.285, -7.273], [-4.154, 4.557, -5.193], [-2.077, 8.88, -5.193], [-4.154, 10.478, -5.193], [-6.231, 8.88, -5.193], [0.0, 4.557, -5.193], [-2.077, 2.96, -5.193], [-4.154, 5.92, -3.116], [-2.077, 7.283, -3.116], [-8.308, 5.92, -3.116], [-6.231, 7.283, -3.116], [0.0, 5.92, -3.116], [2.077, 7.283, -3.116], [-4.154, 4.557, -1.038], [-2.077, 8.88, -1.038], [-4.154, 10.478, -1.038], [-6.231, 8.88, -1.038], [0.0, 4.557, -1.038], [-2.077, 2.96, -1.038], [-4.154, 5.92, 1.038], [-2.077, 7.283, 1.038], [-8.308, 5.92, 1.038], [-6.231, 7.283, 1.038], [0.0, 5.92, 1.038], [2.077, 7.283, 1.038], [-4.154, 4.557, 3.116], [-2.077, 8.88, 3.116], [-4.154, 10.478, 3.116], [-6.231, 8.88, 3.116], [0.0, 4.557, 3.116], [-2.077, 2.96, 3.116], [-4.154, 5.92, 5.193], [-2.077, 7.283, 5.193], [-8.308, 5.92, 5.193], [-6.231, 7.283, 5.193], [0.0, 5.92, 5.193], [2.077, 7.283, 5.193], [-4.187, 10.415, 7.212], [-4.15, 4.547, 7.226], [0.021, 4.616, 7.311], [-2.036, 2.992, 7.236], [-2.077, 8.873, 7.282], [-6.288, 8.83, 7.349], [-4.161, 11.735, 9.281], [-4.182, 5.916, 9.269], [-0.009, 5.968, 9.449], [2.141, 7.309, 9.321], [-2.122, 7.314, 9.38], [-6.292, 7.215, 9.468], [-1.67, 3.347, 11.076], [-4.404, 10.184, 11.288], [-4.072, 4.547, 11.309], [-1.978, 8.749, 11.626], [0.253, 5.083, 11.78], [-6.153, 8.166, 12.004], [2.753, 6.18, 12.442], [-4.395, 6.104, 13.235], [-1.674, 6.71, 13.411], [0.869, 7.858, 13.396], [-0.307, 2.733, 13.375], [-3.131, 10.639, 13.488], [-6.324, 7.448, 14.695], [0.513, 5.266, 14.691], [-3.524, 8.282, 14.766], [-0.881, 9.444, 14.85], [-2.229, 4.401, 14.825], [3.452, 6.388, 14.911], [-5.579, 9.892, 15.884], [-4.225, 5.996, 16.047], [1.247, 7.928, 16.109], [-2.85, 10.892, 16.209], [-1.451, 6.832, 16.191], [-0.068, 2.897, 16.092], [-6.313, 7.383, 17.441], [0.623, 5.427, 17.396], [-0.865, 9.372, 17.561], [-3.581, 8.4, 17.512], [3.277, 6.381, 17.495], [-2.215, 4.43, 17.54], [-2.97, 10.841, 18.973], [-4.333, 5.897, 18.801], [-0.123, 2.952, 18.772], [-5.711, 9.82, 18.734], [-1.553, 6.922, 18.924], [1.224, 7.905, 18.865], [3.287, 6.417, 20.11], [-2.272, 4.468, 20.246], [-3.527, 8.401, 20.24], [-6.379, 7.403, 20.171], [0.591, 5.414, 20.153], [-0.839, 9.39, 20.254]]}}], "notes_on_the_results": {"notes": ["at electron barriers under 0.17 eV the Fermi level is inside r²SCAN's own conduction band, whose electrons may hold the barrier up", "in 1 of its 4 cells the two crystals have mixed, so the interface isn't abrupt: the barrier there is that of the mixed layer found, and not of the contact's own crystal and face, and the interface energy includes the heat of that reaction, as far as this thin cell and short search let it go", "the search could add or remove atoms at the chemical potentials given, as if from a reservoir, and the interface energy includes what that gained; had the two crystals been their only source, with pure elements left over or the alloy's proportions shifted, the same cells would give 0.65 J/m², or less if those elements reacted in turn", "the calculated gap is 0.2 to 0.4 eV narrower than the measured one"]}, "run_times": ["structure search with the learned potential PET-MAD, 4 runs (92 to 189 atoms): 762 to 1,236 s each on 16 vCPUs (AMD EPYC).", "r²SCAN relaxation in our DFT code, 2 runs (188 to 189 atoms): 268 to 336 s each on 60 vCPUs (AMD EPYC).", "r²SCAN single point in our DFT code (189 atoms): 567 s on 60 vCPUs (AMD EPYC).", "r²SCAN single point in our DFT code, 2 runs (132 to 188 atoms): 181 to 189 s each on 60 vCPUs (AMD EPYC).", "r²SCAN relaxation in our DFT code, 2 runs (92 to 132 atoms): 173 to 268 s each on 16 vCPUs (AMD EPYC, Intel Xeon).", "r²SCAN single point in our DFT code (92 atoms): 238 s on 16 vCPUs (Intel Xeon)."]}